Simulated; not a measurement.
{"formula": "ScMnPt6", "space_group": "P4/mmm", "property": "magnetic moments under pressure", "method": {"name": "r²SCAN, from cells of slightly less and more volume with the shape and atoms relaxed, at 0 K", "program": "dft", "known_error": "In our tests of r²SCAN on three strongly magnetic metals, the net moment's fall with pressure was within 12% of the measured one in two of them, but three times too small in YFe₂, and in 29 crystals whose d ln m/d ln V was 1 or more, another meta-GGA found no magnetic order in half, and typically differed by a factor of two in the rest."}, "notes": ["The values leave out spin–orbit coupling.", "The remaining notes are on the crystal's structure and ground state.", "r²SCAN can give a metal moments that are too large, or that the real one lacks, and can choose the wrong order."], "values": {"log_moment_slope_with_log_volume": 0.55, "hydrostatic_bulk_modulus_GPa": 222}, "structure": {"cell": {"a": 3.942, "c": 7.91}, "sites": [["Sc", "1a", 0, 0, 0], ["Mn", "1b", 0, 0, 0.5], ["Pt", "1c", 0.5, 0.5, 0], ["Pt", "1d", 0.5, 0.5, 0.5], ["Pt", "4i", 0, 0.5, 0.2541]], "relaxed_in": "r²SCAN", "starting_structure": "a calculated one from the Alexandria database"}, "ground_state": {"method": "r²SCAN", "program": "dft", "energy_above_hull_meV_per_atom": 7, "magnetic_order": "ferromagnetic"}, "notes_on_the_results": {"notes": ["With 2% less and more volume (steps of 0.02 in ln V), and the shape and atoms relaxed, in the same magnetic order, the pressure changes by +4.67 and −4.20 GPa, which is a bulk modulus of 222 GPa. Each 1% of volume changes a by 0.34% and c by 0.32%.", "The integral of the spin density's size, which is 0.66 μB per atom, changes by −1.10% when squeezed and by +1.11% when stretched, so d ln m/d ln V is 0.55. The net moment changes by −0.048 and +0.053 μB per formula unit."]}, "run_times": {"this_property": ["r²SCAN relaxation in a fixed cell, 5 runs (8 atoms, 810 k-points, spin-polarised): from 12 s (1 step) to 20 s (3 steps) on 16 vCPUs (AMD EPYC), summing to 84 s."]}}